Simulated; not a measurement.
{"formula": "BaGa2Se4", "space_group": "Cccm", "property": "point defect", "of": {"defect": "Si on Ga's site"}, "method": {"name": "DD-RSH-CAM supercell at one k-point, with the atoms held where r²SCAN+rVV10 left them after a search in PBEsol, and corrected for its size", "program": "VASP 6.6.1, with our DFT code for the band gap and the permittivities, and pydefect 0.10.1 for the correction", "known_error": "Seventeen donors' levels were 0.19 eV from measured ones on average, but the six deeper than 0.1 eV were 0.4 off and the worst 1.7."}, "notes": ["Charges from +1 to −1 were calculated, in a supercell of 56 atoms whose images lie 12.5 Å apart. There, at one mean-value k-point, away from Γ, VASP relaxed eleven defect structures with PBEsol, and then, with r²SCAN+rVV10, the best at each charge that the defect held. A relaxation stops, often at its first step in the second functional, once it is predicted to gain under 4 meV more in the first or 8 meV in the second, and that gain is counted. One that runs out of steps may have up to 50 meV left. The size correction (after Kumagai and Oba) uses a static permittivity of 8.0 to 10.9 by axis.", "Only the nearest neighbours are listed, so longer bonds may be left out.", "The remaining notes are on the crystal's structure and ground state.", "The gap in r²SCAN+rVV10 is typically 20 to 30% too narrow, by our tests."], "caution": "Some of these results are doubtful; see the notes after them.", "values": {"host_band_gap_eV": 3.44, "stable_charges": null, "transition_levels": [{"charges": "+1/-1", "above_valence_band_eV": null, "below_conduction_band_eV": null}]}, "structure": {"cell": {"a": 6.269, "b": 11.285, "c": 11.334}, "sites": [["Ba", "4a", 0, 0, 0.25], ["Ga", "8l", 0.0007, 0.2573, 0], ["Se", "8k", 0.25, 0.25, 0.163], ["Se", "8l", 0.2405, 0.9131, 0]], "relaxed_in": "r²SCAN+rVV10", "starting_structure": "a calculated one from the Materials Project"}, "ground_state": {"method": "r²SCAN+rVV10", "program": "our DFT code", "energy_above_hull_meV_per_atom": 0, "magnetic_order": "none"}, "notes_on_the_results": {"notes": ["VASP then ran DD-RSH-CAM on two of the defect's structures and on the perfect cell, with the atoms held. Those are the states that were stable in r²SCAN or might become so, and the hybrid hasn't tested any other charge. The valence-band top is the perfect cell's highest level, moved by r²SCAN's step from its k-point to the true top, and the gap of 3.4 eV is DD-RSH-CAM's by our DFT code. DD-RSH-CAM's share of exact exchange falls from 100% at short range to 18% at long range, which is the inverse of the crystal's electronic permittivity, and is half way between at 0.4 Å.", "As the Fermi level rises through the gap, the defect's charge seems to go from +1 to −1. (+1/−1) isn't settled: at a charge of 0, the search for a trapped electron found only one that has at most a quarter of its orbital on any one atom, and whose depth this method can't give. Such a carrier can still be a small polaron that one atom shares with its neighbours. By r²SCAN or r²SCAN+rVV10, with the self-interaction taken out, most that we examined had over two thirds of their orbital on seven atoms. Whatever that state's energy, the charges +1 and −1 cross 3.17 eV above the valence-band top and 0.28 eV below the conduction-band bottom, so the donor level is at least that deep. The charge of −1 may not be stable at all, since the state at a charge of 0 may lie lower.", "Counting from the valence-band top, the study from r²SCAN+rVV10's energies, in HSE06's gap of 2.8 eV, has (+1/−1) unsettled at 2.62 eV.", "At a charge of +1, it has 4 Se at 2.28 to 2.31 Å, where Ga had 4 Se at 2.40 to 2.45 Å. At a charge of −1, it has 4 Se at 2.50 to 2.71 Å, where Ga had 4 Se at 2.40 to 2.45 Å, and lies 0.4 Å off the site."]}, "run_times": {"this_property": ["Our DFT code, r²SCAN DFPT permittivity and Born charges with their ground state (14 atoms, 48 k-points, further k-points of its own for the field's response): 32 s on 16 vCPUs (AMD EPYC).", "Our DFT code, RPA@r²SCAN dielectric matrix at one q-point with its ground state (14 atoms, 3 k-points, 1,672 empty bands, 150 eV screening cutoff): 2.0 min on 16 vCPUs (Intel Xeon).", "Our DFT code, DD-RSH-CAM single point (14 atoms, 24 k-points): 2.4 min on 16 vCPUs (Intel Xeon).", "Our DFT code, DD-RSH-CAM's screened stand-in single point with band energies (14 atoms, 24 k-points, bands at 2 k-points): 3.6 min on 16 vCPUs (Intel Xeon).", "Our DFT code, r²SCAN single point, 2 runs (14 atoms): 8 s (24 k-points) and 24 s (108 k-points) on 4 vCPUs.", "Our DFT code, r²SCAN single point with band energies, 3 runs (14 atoms, 24 k-points): from 9 s (bands at 6 k-points) to 20 s (bands at 50 k-points) on 4 vCPUs, summing to 45 s.", "Our DFT code, HSE06 single point with band energies (14 atoms, 24 k-points, bands at 2 k-points): 2.6 min on 16 vCPUs (Intel Xeon).", "Our DFT code, r²SCAN single point with band energies (14 atoms, 75 k-points, bands at 4 k-points): 24 s on 4 vCPUs (Intel Xeon).", "Our DFT code, r²SCAN DFPT Γ-point phonons, permittivity and Born charges with their ground state (14 atoms, 48 k-points, further k-points of its own for the field's response): 2.1 min on 16 vCPUs (Intel Xeon).", "pydefect, finite-size charge corrections, 19 runs: 2 to 4 s each on 4 vCPUs, summing to 47 s.", "Its runs, timed or not, include those on the perfect crystal, and the semilocal search for the defect's structures."]}}